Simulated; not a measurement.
{"formula": "Sc3Zn4In2", "space_group": "C2/m", "property": "Bader charges", "method": {"name": "r²SCAN, with Bader's analysis of the density", "program": "our DFT code", "known_error": "In our tests on over 100 crystals, our DFT code's and VASP's mean charges of an element differed by 0.01 e in the median, and by about 0.3 e at most, in perchlorates, where our DFT code's match a calculation with all the electrons."}, "notes": ["A Bader charge is not an oxidation state: in a salt it's usually smaller, and in an alloy it also counts how the atoms share the space.", "Our own script averages the atoms' charges, and gives any maximum of the density on a bond between two like atoms of a non-metal or metalloid to those atoms.", "Electrons between the atoms, as in an electride, count as an atom's unless the density has a maximum there."], "structure": {"cell": {"a": 15.591, "b": 4.416, "c": 10.26, "beta": 102.29}, "sites": [["Sc", "4i", 0.089, 0, 0.4212], ["Sc", "4i", 0.2542, 0, 0.2481], ["Sc", "4i", 0.4157, 0, 0.0778], ["Zn", "4i", 0.0373, 0, 0.1201], ["Zn", "4i", 0.2381, 0, 0.9395], ["Zn", "4i", 0.2875, 0, 0.5314], ["Zn", "4i", 0.431, 0, 0.4134], ["In", "4i", 0.0998, 0, 0.7335], ["In", "4i", 0.3772, 0, 0.7835]], "relaxed_in": "r²SCAN", "starting_structure": "a calculated one from the Alexandria database"}, "values": {"mean_charges_e": {"Sc": 1.5, "Zn": -0.68, "In": -0.89}, "mean_basin_volumes_Å3": {"Sc": 12.5, "Zn": 20.2, "In": 27.1}}, "ground_state": {"method": "r²SCAN", "program": "our DFT code", "energy_above_hull_meV_per_atom": 17, "magnetic_order": "none"}, "notes_on_the_results": {"notes": ["The remaining notes are on the crystal's structure and ground state.", "The crystal's relaxation began in space group C2/m with 9 atoms in the primitive cell, and didn't keep that symmetry."]}, "run_times": {"this_property": ["Our DFT code, r²SCAN single point with Bader charges (36 atoms, 192 k-points): 1.8 min on 16 vCPUs (AMD EPYC)."]}}